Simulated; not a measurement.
{"formula": "C12H13ClN2OS", "space_group": "P-1", "property": "effective masses", "method": {"name": "r²SCAN+rVV10 without spin–orbit coupling or phonons, as the bare bands' conductivity masses, averaged over each edge's carriers at 300 K", "program": "The DFT code and BoltzTraP2 26.3.1"}, "notes": ["A carrier's mass is the harmonic mean over directions.", "The distance to the next band is the least at one k-point, among the states within 0.1 eV of the edge.", "A density-of-states mass gives the effective density of states at 300 K, and can lie under the conductivity mass where a band isn't parabolic.", "Values are capped at 50 mₑ. A heavier mass is only rough, and the interpolation's noise can make it far too light.", "Coordinates of k are in the reciprocal axes of the conventional cell.", "The remaining notes are on the crystal's structure and ground state.", "In a crystal of molecules, the gap in r²SCAN+rVV10 was typically 35 to 45% narrower than by G₀W₀ in our tests."], "caution": "Some of these results are doubtful; see the notes after them.", "values": {"electron_mass_mₑ": 14, "electron_masses_by_direction_mₑ": {"at 2° from a": 7.1, "at 9° from the normal to the ab plane": 18, "at 10° from b": 47}, "electron_density_of_states_mass_mₑ": 9.6, "effective_density_of_conduction_states_at_300_K_per_cm3": 7.5e+20, "conduction_bottom_at": "zone-boundary point k = (0, 0.5, 0.5)", "distance_to_the_next_conduction_band_eV": 0.01, "hole_mass_mₑ": 42, "hole_masses_by_direction_mₑ": {"at 2° from a": 16, "at 16° from b": "over 50", "at 15° from the normal to the ab plane": "over 50"}, "hole_density_of_states_mass_mₑ": 15, "effective_density_of_valence_states_at_300_K_per_cm3": 1.5e+21, "valence_top_at": "Γ", "distance_to_the_next_valence_band_eV": 0.01}, "structure": {"cell": {"a": 7.151, "b": 9.858, "c": 9.876, "alpha": 66.52, "beta": 68.83, "gamma": 87.48}, "sites": [["C", "2i", 0.0409, 0.4475, 0.2229], ["C", "2i", 0.0467, 0.6444, 0.8192], ["C", "2i", 0.073, 0.5212, 0.6478], ["C", "2i", 0.0832, 0.9214, 0.3434], ["C", "2i", 0.1176, 0.8993, 0.1917], ["C", "2i", 0.2263, 0.0498, 0.0599], ["C", "2i", 0.2492, 0.7028, 0.7354], ["C", "2i", 0.2723, 0.5846, 0.5576], ["C", "2i", 0.2828, 0.0064, 0.3013], ["C", "2i", 0.3388, 0.7868, 0.7988], ["C", "2i", 0.3596, 0.6733, 0.6035], ["C", "2i", 0.4285, 0.2434, 0.061], ["H", "2i", 0.0221, 0.1282, 0.8173], ["H", "2i", 0.0397, 0.334, 0.0773], ["H", "2i", 0.0065, 0.4467, 0.617], ["H", "2i", 0.0393, 0.0095, 0.6379], ["H", "2i", 0.0485, 0.8178, 0.45], ["H", "2i", 0.1196, 0.1271, 0.0277], ["H", "2i", 0.1968, 0.4964, 0.1546], ["H", "2i", 0.2147, 0.8113, 0.1853], ["H", "2i", 0.2762, 0.0709, 0.3702], ["H", "2i", 0.3325, 0.0438, 0.9514], ["H", "2i", 0.3603, 0.5652, 0.4532], ["H", "2i", 0.4008, 0.9329, 0.3107], ["H", "2i", 0.5197, 0.3969, 0.1248], ["O", "2i", 0.282, 0.9027, 0.8071], ["N", "2i", 0.3323, 0.1074, 0.1329], ["N", "2i", 0.4803, 0.7136, 0.8563], ["S", "2i", 0.4375, 0.3666, 0.8812], ["Cl", "2i", 0.3898, 0.2506, 0.5079]], "relaxed_in": "r²SCAN+rVV10", "starting_structure": "a measured one from the Crystallography Open Database"}, "ground_state": {"method": "r²SCAN+rVV10", "program": "dft", "energy_above_hull_meV_per_atom": 217, "magnetic_order": "none"}, "notes_on_the_results": {"notes": ["Holes, whose edge lies at Γ: 16.4 mₑ at 2° from a, 150 at 16° from b and 290 at 15° from the normal to the ab plane, with a harmonic mean of 42.1. Their density-of-states mass, with all bands and valleys, is 15.0 mₑ. At the edge's own wavevector, the next band lies 0.09 eV lower. Among the states within 0.1 eV of the edge, that vertical distance falls to about 0.01 eV.", "A check of the slopes at some points suggests that the interpolation makes the electrons about 8% too heavy.", "The remaining notes are on the crystal's structure and ground state.", "Its volume ends 6% smaller than in the measured structure from which it began. The calculation leaves out thermal and zero-point expansion."], "on_the_method": {"known_error": "We have no test on crystals of molecules or on bands as narrow as its electrons' and holes', whose masses depend strongly on the functional, and whose real carriers often hop as small polarons."}}, "run_times": {"this_property": ["r²SCAN+rVV10 single point with band energies, 5 runs (60 atoms, 24 k-points): from 17 s (bands at 1 k-point) to 75 s (bands at 320 k-points) on 16 vCPUs, summing to 3.4 min.", "BoltzTraP2, band interpolation and Boltzmann transport (60 atoms, 7 bands, 205 irreducible k-points): 3 s on 4 vCPUs (Intel Xeon).", "Together these used 55 vCPU-minutes."]}}